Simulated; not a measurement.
{"formula": "FeCu5Ga2", "space_group": "P4/mmm", "property": "plasma frequency and Fermi velocity", "method": {"name": "r²SCAN", "program": "The DFT code and BoltzTraP2 26.3.1", "known_error": "In our tests on 28 metals, its plasma frequencies missed the measured ones by 13% in the median and were mostly too high, most of all in the magnets Fe and FeSn, at 1.7 and 2.6 times the measured."}, "notes": ["BoltzTraP2 interpolated the bands from 495 irreducible k-points. The sums over the Fermi surface are at 300 K, without spin–orbit coupling. The plasma frequency is Drude's, unscreened. All electrons are taken to have one mean free path λ, which isn't calculated. Correlations that make electrons heavier are left out.", "These are the figures of the magnetic order that is given, and can change much with that order.", "The remaining notes are on the crystal's structure and ground state.", "r²SCAN puts the magnetic metals Cr, Fe and Co too low in energy beside many of their compounds, so one that has been made can seem unstable, most of all where that element is among its competing phases.", "r²SCAN can give a metal moments that are too large, or that the real one lacks, and can choose the wrong order."], "caution": "The crystal's structure or ground state is in some doubt; see the notes after the results.", "structure": {"cell": {"a": 3.721, "c": 7.065}, "sites": [["Fe", "1a", 0, 0, 0], ["Cu", "1d", 0.5, 0.5, 0.5], ["Cu", "4i", 0, 0.5, 0.2523], ["Ga", "1b", 0, 0, 0.5], ["Ga", "1c", 0.5, 0.5, 0]], "relaxed_in": "r²SCAN", "starting_structure": "a calculated one from the Open Quantum Materials Database"}, "values": {"plasma_frequency_eV": 6.76, "rms_fermi_velocity_1e5_m_per_s": 7.62, "resistivity_times_mean_free_path_1e-16_ohm_m2": 9.97, "lowest_plasma_frequency_eV": 6.27, "highest_plasma_frequency_eV": 7.0, "resistivity_times_mean_free_path_along_best_axis_1e-16_ohm_m2": 8.9, "resistivity_times_mean_free_path_along_worst_axis_1e-16_ohm_m2": 13.1, "spin_polarisation_of_current_percent": 64}, "ground_state": {"method": "r²SCAN", "program": "dft", "energy_above_hull_meV_per_atom": 66, "magnetic_order": "ferromagnetic"}, "notes_on_the_results": {"notes": ["The plasma frequency is 7.00 eV in the ab plane and 6.27 along c, with a root mean square of 6.76.", "The resistivity times λ is 8.90 × 10⁻¹⁶ Ω m² in the ab plane and 13.1 along c, with a harmonic mean of 9.97.", "The mean plasma frequency is 6.13 eV for the majority spin and 2.85 eV for the minority spin, which add in squares. In these sums the two spins have 0.14 and 0.23 states per eV and atom, with root-mean-square velocities of 11.1 and 4.09 × 10⁵ m/s. With one relaxation time, the current's spin polarisation is 64%, in favour of the majority spin.", "The remaining notes are on the crystal's structure and ground state.", "The crystal's relaxation moved far from the starting structure."]}, "run_times": {"this_property": ["r²SCAN single point with band energies, 5 runs (8 atoms, 1,024 k-points, spin-polarised): from 10 s (bands at 90 k-points) to 68 s (bands at 320 k-points) on 16 vCPUs, summing to 2.9 min.", "BoltzTraP2, band interpolation and Boltzmann transport, 3 runs (8 atoms, 11 bands): from 23 s (90 irreducible k-points) to 25 s (196 irreducible k-points) on 4 vCPUs, summing to 71 s.", "Together these used 51 vCPU-minutes."]}}